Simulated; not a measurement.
{"formula": "Ca2CoRuO6", "space_group": "P-1", "property": "effective masses", "method": {"name": "r²SCAN+U without spin–orbit coupling or phonons, as the bare bands' conductivity masses, averaged over each edge's carriers at 300 K", "program": "The DFT code and BoltzTraP2 26.3.1"}, "notes": ["A carrier's mass is the harmonic mean over directions.", "The distance to the next band is the least at one k-point, among the states within 0.1 eV of the edge.", "The moments are held in their order, which a real crystal may have lost at 300 K. Another order, even of nearly the same energy, can halve or double a heavy mass.", "The magnetic cell is 4 times as large as the crystal's primitive cell. That folds the bands, so the next band can be the same one, brought from another wavevector.", "These masses can depend strongly on the U, and with the same U two codes differed by a quarter in one of our tests. Real carriers in such a crystal may hop as small polarons, which are left out.", "The remaining notes are on the crystal's structure and ground state.", "A non-collinear magnetic order, of which none was calculated, may be lower.", "r²SCAN+U can choose the wrong magnetic order, or give one to a crystal that really has none."], "caution": "Some of these results are doubtful; see the notes after them.", "structure": {"cell": {"a": 5.36, "b": 5.391, "c": 5.386, "alpha": 119.05, "beta": 91.42, "gamma": 118.61}, "sites": [["Ca", "2i", 0.2639, 0.5177, 0.7645], ["Co", "1a", 0, 0, 0], ["Ru", "1f", 0.5, 0, 0.5], ["O", "2i", 0.1634, 0.9058, 0.6504], ["O", "2i", 0.3061, 0.512, 0.2047], ["O", "2i", 0.2996, 0.0031, 0.1968]], "relaxed_in": "r²SCAN+U (U = 2.3 eV on Co)", "starting_structure": "a calculated one from the Alexandria database"}, "values": {"electron_mass_mₑ": 1.4, "electron_masses_by_direction_mₑ": {"along [101]": 0.53, "at 4° from [10−1]": 4.6, "at 4° from the normal to the ac plane": 22}, "electron_density_of_states_mass_mₑ": 3.4, "effective_density_of_conduction_states_at_300_K_per_cm3": 1.6e+20, "distance_to_the_next_conduction_band_of_its_spin_eV": 0.04, "hole_mass_mₑ": 4.9, "hole_masses_by_direction_mₑ": {"at 14° from [110]": 3.5, "at 12° from [011]": 4.3, "at 10° from [1−11]": 10}, "hole_density_of_states_mass_mₑ": 6.9, "effective_density_of_valence_states_at_300_K_per_cm3": 4.5e+20, "distance_to_the_next_valence_band_of_its_spin_eV": 0.0}, "ground_state": {"method": "r²SCAN+U", "program": "dft", "energy_above_hull_meV_per_atom": 35, "magnetic_order": "antiferromagnetic", "kind_of_order_is_decided_in_this_method": false}, "notes_on_the_results": {"notes": ["The gap of these bands, 0.97 eV, is well under HSE06's, 2.22, but HSE06 can overstate the gaps of such compounds, so either may be the nearer.", "The remaining notes are on the crystal's structure and ground state.", "Another structure of this formula, one built by analogy with a form of Ca₂FeRuO₆, in space group P2_1/c, lies below the crystal.", "In its magnetic order, a distortion shifts atoms by up to 0.05 Å, which is averaged out in the structure that is given.", "The crystal has moments on Ru, which has no U, and in our tests on such compounds the gap in r²SCAN+U was typically a third of HSE06's.", "The ground state leaves out spin–orbit coupling, which is strong on Ru, and can change or remove the moments, and with them the order and any gap.", "In r²SCAN+U, a start with all its Co switched from high to low spin relaxes to about 67 meV per switched Co above the ground state, and to 51 in the best order found for the remaining spins. Any remaining spins were started parallel, so a start's first figure includes whatever that costs against their best order.", "In r²SCAN+U, a second search of the magnetic orders, which began from 0.1 μB on at least one Co, ends 5.1 meV per atom above the ground state. The balance between spin states depends strongly on the U, so the real crystal may be in another.", "A state with lower spins lies too close for these few starts to rule it out, so the kind of order isn't decided.", "Its competing phases had fewer starts in their searches, so one with Co may have a lower state too, which would raise the energy above the hull."], "on_the_method": {"known_error": "We have no test on magnets or on bands as narrow as its holes', whose masses depend strongly on the functional and the U, and whose real carriers often hop as small polarons."}}, "run_times": {"this_property": ["r²SCAN+U single point with band energies, 9 runs (40 atoms, 128 k-points, spin-polarised): from 81 s (bands at 33 k-points) to 11 min (bands at 264 k-points) on 16 vCPUs (Intel Xeon), summing to 42 min.", "BoltzTraP2, band interpolation and Boltzmann transport (40 atoms, 24 bands, 625 irreducible k-points): 53 s on 4 vCPUs (AMD EPYC).", "Together these used 11 vCPU-hours."]}}